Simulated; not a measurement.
{"formula": "Zr3Cu4Si6", "space_group": "I4/mmm", "property": "Seebeck coefficient against doping and temperature", "of": {"carriers": "holes"}, "method": {"name": "Boltzmann equation at a constant relaxation time, on HSE06's bands with spin–orbit coupling, as our own script fitted them to its levels and r²SCAN's", "program": "The DFT code and BoltzTraP2 26.3.1", "known_error": "In our tests on five undoped semimetals at 300 K, it had the wrong sign in two, and missed the measured coefficients by 8 to 79 μV/K, while it gave another, Fe₂VAl, a false gap of about 1 eV. In later tests with the DFT code on ScAs and WSi₂, whose bands overlap by over 1 eV, it had the right signs, and missed their small coefficients by up to 7 μV/K. Our only test on a doped crystal whose bands overlap by over 0.1 eV in r²SCAN was Cu₃SbSe₄, which is really a semiconductor, and there it missed measured coefficients by up to 370 μV/K."}, "notes": ["Each mass is that of one parabolic band with as many holes and the same conductivity or Seebeck coefficient. Those are of the holes alone, and count the undoped crystal's own among them. The Seebeck mass is null where no such band was found.", "The values without an axis are for grains of all orientations side by side.", "While one sign of carrier conducts, the coefficient depends on how the relaxation time changes with energy, and not on its length. The second set of values has scattering in proportion to the density of states, which in doped crystals missed measurements by more, nearly always falling short, and sometimes had the wrong sign. Among undoped semimetals it had the measured sign in CoSi, NbP, NbAs, TaAs and ScAs, but on r²SCAN's bands not in Fe₂VAl.", "Doping only moves the Fermi level in the static crystal's bands, which is crude at 10²¹ per cm³. Phonon drag and polarons are left out, and whether the crystal can be so doped or so heated isn't calculated."], "caution": "Some of these results are doubtful; see the notes after them.", "structure": {"cell": {"a": 3.713, "c": 28.19}, "sites": [["Zr", "2a", 0, 0, 0], ["Zr", "4e", 0, 0, 0.3256], ["Cu", "8g", 0, 0.5, 0.0899], ["Si", "4d", 0, 0.5, 0.25], ["Si", "4e", 0, 0, 0.1446], ["Si", "4e", 0, 0, 0.4591]], "relaxed_in": "r²SCAN", "starting_structure": "a measured one from the Crystallography Open Database"}, "values": {"seebeck_coefficient_microvolt_per_K": null}, "ground_state": {"method": "r²SCAN", "program": "dft", "energy_above_hull_meV_per_atom": 0, "magnetic_order": "none"}, "notes_on_the_results": {"notes": ["The interpolation misses further points by about 14 meV, which is more than our check allows. So the figures are only a guide, and aren't counted as this crystal's values.", "The bands are r²SCAN's, corrected by a fit to HSE06's own levels at 48 k-points. Near the edges the fit misses a point that is left out of it by about 10 meV, on average.", "The bands have an overlap of 3.26 eV, against an overlap of 2.81 eV in r²SCAN with spin–orbit coupling. A narrow gap or an overlap can change much with the method, and these results with it.", "Within 0.3 eV of their top, the valence bands have maxima at the zone-boundary point k = (0, 0, 1) (one valley) and at the zone-boundary point k = (0, 0, 1) (one valley, 0.03 eV lower). Here k is in the reciprocal axes of the conventional cell. Valleys with a barrier of under 15 meV between them count as one.", "BoltzTraP2 interpolated the bands from 668 k-points that symmetry leaves distinct, and misses further points in and around the overlap by about 14 meV.", "If the real crystal has a gap, even HSE06 may leave it too narrow or closed, since the structure was relaxed without one, which can move the bonds that set it.", "The undoped crystal's own electrons and holes change the coefficient by 10 μV/K or more up to 10²¹ per cm³ at 300 K, up to 10²¹ at 600 K and up to 10²¹ at 900 K, and the second set's often at heavier doping and lower temperature too. Those values, of which some even have their sign reversed, hang on the overlap, and on giving electrons and holes the same relaxation time.", "The undoped values hang on the overlap, and the coefficient above all on the assumption that electrons and holes have the same relaxation time.", "No doping that was calculated gives the coefficient the carriers' own sign, so they have no power factor."]}, "run_times": {"this_property": ["r²SCAN+SOC single point with band energies, 12 runs (13 atoms, 256 k-points): from 18 s (bands at 6 k-points) to 37 s (bands at 84 k-points) on 16 vCPUs (AMD EPYC), summing to 6.5 min.", "Gaussian-process model of a hybrid's correction to the bands, 4 runs: 1 to 2 s each on 4 vCPUs, summing to 5 s.", "HSE06+SOC single point with band energies, 3 runs (13 atoms, 25 k-points, light settings): from 81 s (bands at 12 k-points) to 1.9 min (bands at 18 k-points) on 16 vCPUs (AMD EPYC), summing to 4.6 min.", "BoltzTraP2, band interpolation and Boltzmann transport (13 atoms, 25 bands, 668 irreducible k-points): 18 s on 4 vCPUs (Intel Xeon).", "BoltzTraP2, band interpolation and search for valleys (13 atoms, 25 bands, 668 irreducible k-points): 12 s on 4 vCPUs (Intel Xeon).", "Together these used 3.0 vCPU-hours."]}}